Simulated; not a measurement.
{"formula": "Sb2S3", "space_group": "Pnma", "property": "sound speeds, the Debye temperature, and rough estimates of the thermal conductivity", "method": {"name": "Christoffel's equation for sound, starting from the crystal as relaxed in r²SCAN", "program": "VASP 6.6.1", "run_in": "r²SCAN", "by_quantity": ["Debye temperature, longitudinal speed of sound, transverse speed of sound: r²SCAN, from the elastic constants"], "in_general": "The elastic constants, from strained cells in the ground state's own method, give the speeds and the Debye temperature. Cahill's model gives the conductivity of a glass, and Slack's formula a rough one for the crystal, with no scattering calculated and the anharmonicity guessed from Poisson's ratio. In our test on 51 measured crystals, with r²SCAN's elastic constants, Slack's was typically off by a factor of 2.6, either way. The ground state's own program gives the stresses. Our own scripts fit the elastic constants to them, and apply the published formulas."}, "caution": "Some of these results are doubtful; see the notes after them.", "values": {"longitudinal_sound_speed_of_a_polycrystal_in_km/s": 3.01, "shear_sound_speed_of_a_polycrystal_in_km/s": 1.73, "Debye_mean_of_the_sound_speeds_in_km/s": 1.79, "highest_sound_speed_in_any_direction_in_km/s": 4.64, "lowest_sound_speed_in_any_direction_in_km/s": 1.17, "acoustic_impedance_of_a_polycrystal_in_MRayl": 13.1, "Debye_temperature_from_the_elastic_constants_in_K": 180, "least_lattice_thermal_conductivity_at_300_K_by_Cahill's_model_in_W/(m_K)": 0.4, "lattice_thermal_conductivity_at_300_K_by_Slack's_formula_in_W/(m_K)": 0.7}, "structure": {"cell": {"a": 11.849, "b": 3.847, "c": 11.402}, "sites": [["Sb", "4c", 0.0345, 0.25, 0.1735], ["Sb", "4c", 0.3577, 0.25, 0.9662], ["S", "4c", 0.0478, 0.25, 0.6202], ["S", "4c", 0.1994, 0.25, 0.3121], ["S", "4c", 0.3756, 0.25, 0.562]], "relaxed_in": "r²SCAN", "starting_structure": "a measured one from the Crystallography Open Database"}, "notes_on_the_results": {"notes": ["Sound, from the elastic constants by VASP's r²SCAN: in a polycrystal 3.01 km/s lengthwise and 1.73 in shear, from a bulk modulus of 22.0 GPa, a shear modulus of 13.0 GPa and a density of 4.34 g/cm³. Its acoustic impedance is 13.1 MRayl.", "The three waves' speeds in km/s are 2.24, 1.54 and 1.17 along a; 4.64, 2.47 and 1.17 along b; 2.78, 2.47 and 1.54 along c. Over all directions they range from 1.17 to 4.64.", "Debye temperature: 180 K, from a mean speed of 1.79 km/s, which is over the single crystal's directions and weights the slowest waves most.", "Cahill's model gives 0.40 W/(m K) at 300 K for the conductivity that its lattice would have as a glass, which is roughly the least that it could have.", "Slack's formula gives 0.74 W/(m K) at 300 K, for 20 atoms in the primitive cell and a Grüneisen parameter of 1.51, which is only guessed from Poisson's ratio, 0.25. No scattering of phonons was calculated.", "Its strongest bonds join up in one direction at most, so the forces between its chains, molecules, ions or lone atoms set most of its speeds. Vibrations, which are left out, would soften those forces. r²SCAN has no long-range dispersion forces, so any speed that rests on contacts between neutral layers, chains or molecules is unsure."], "on_the_method": {"caveats": ["Its strongest bonds join up in one direction at most, so the forces between its chains, molecules, ions or lone atoms set most of its speeds. Vibrations, which are left out, would soften those forces. r²SCAN has no long-range dispersion forces, so any speed that rests on contacts between neutral layers, chains or molecules is unsure."]}}, "run_times": {"this_calculation": ["The learned potential PET-OMat, finite-difference Hessian to precondition DFT's relaxation, 7 runs (20 atoms): 10 to 11 s each on 4 vCPUs (Intel Xeon), summing to 72 s.", "VASP, r²SCAN relaxation in a fixed cell for the elastic constants, 7 runs (20 atoms, 40 k-points): from 9.7 min (2 steps) to 60 min (14 steps) on 16 vCPUs, summing to 3.5 h.", "Together these used 55 vCPU-hours."]}}